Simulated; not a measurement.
{"capacitor": "A film of wurtzite Al₀.₆₇Sc₀.₃₃N (0001), 8 cation planes thick, at the polar bulk's lattice, between N-ended NbN(111) electrodes", "model": "It's a periodic stack at 0 K, which starts as one domain with abrupt, coherent interfaces, though the search may move their outermost anions. One slab of the electrode joins the film's top to the next image's bottom, which shorts the capacitor. The cell's area is 27.6 Å², each plane has 3 of the film's cations, and the electrodes are strained onto it. The alloy is one ordered arrangement, with the same composition in every layer, and its rarer cations in zigzag chains of neighbours across the film, so its gap can differ from a random alloy's. Unless a change is named, the film starts stoichiometric, in whole bilayers. Polarisation is counted from the flat, layered form's, so it points to the metal-polar face.", "method": "Plane-wave PAW DFT in VASP 6.6.1 at 520 eV, with 6 irreducible k-points, Gaussian smearing of 0.15 eV and no spin. For each face the learned potential PET-MAD proposed structures, from a basin-hopping search of the registry and the outermost atoms' places, at one orientation of the electrode. Where it found several low ones, they were ranked by three DFT steps each, in a film of 6 cation planes whose middle was held as in the bulk. The whole stack's atoms and its third cell vector were then relaxed in r²SCAN+rVV10, with PET-MAD proposing the steps. Every other method is a single point on that structure. A barrier is the distance from the Fermi level to the film's band edge, extrapolated to its outermost cations along the straight line of the electrostatic potential at its middle's atoms, whose slope is the field. In a polar (001) fluorite that line is fitted with a tail from each face, which falls to 31% a plane, so its field is the one that the middle would have without the faces' distortions. r²SCAN+rVV10's edges are those of a crystal that repeats the film's middle, on a Γ-centred mesh and without spin–orbit coupling. Each other method's edges are those, moved by its difference from r²SCAN+rVV10 in the bulk. r²SCAN+rVV10, PBEsol, LDA and RPBE, whose gaps are too small, are each self-consistent in the whole stack, as is TASK, whose gap is wider. The values with HSE06's edges keep r²SCAN+rVV10's potential and Fermi level in the stack. The polarisation is the Berry phase of the crystal that repeats the middle, and the displacement field adds the electrons' response to the film's field, by PBEsol's optical permittivity. A layer's offset is null where it lacks a fifth or more of the bulk's anions. A contact is a pair within 1.2 times the sum of its covalent radii, and isn't a bond where anions lie between two metals.", "known_errors": "These ideal interfaces miss our marks against measured ones, which are rough, oxidised and full of defects. Our 52 barriers with HSE06's edges are a mean of 0.6 eV (28%) off, counting three that we couldn't calculate as wholly wrong, and their changes between electrodes 0.47 eV (94%), with 71% of signs right. In GaN the Fermi level always came out too near the valence band, by up to 1.2 eV. In our own tests, HSE06 in the whole stack differed from its edges alone by a mean of 0.15 eV, and by up to 0.7 (25%). An electrode twice as thick moved two stacks' barriers by up to 0.07 eV (3%), and Quantum ESPRESSO matched VASP's PBEsol barriers to a mean of 0.01 eV (under 1%). The barriers' changes on switching also miss our mark. Eight are a mean of 0.7 eV (130%) from measured ones, which is worse than guessing no change. SrRuO₃'s screening length on BaTiO₃ is 2.1 and 3.4 times two measured ones. An electrode twice as thick moved two stacks' changes by 0.05 eV (14 and 10%). Faces of nearly the same energy can have very different barriers, and the search can miss a lower one. Between HfO₂, Hf₀.₅Zr₀.₅O₂ and ZrO₂ on one electrode, beyond the usual shift between those films, 30% of the barriers differed by over 0.25 eV (14% of their mean), and the worst by 2.5 eV, which can reverse the change on switching. So such a difference may come from the face that was found, and not from the film or electrode.", "doubts": ["The electrode is strained by up to 5.0%."], "the_film's_bulk": {"lattice": "stress-free", "atoms_in_its_cell": 12, "that_cell's_r²SCAN+rVV10_edges_A": [5.636, 5.657, 4.96], "angles_deg": [90.0, 90.0, 119.9], "gaps_eV": {"r²SCAN+rVV10": 3.28, "PBEsol": 2.8, "LDA": 2.75, "RPBE": 2.94, "TASK": 3.93, "HSE06": 4.2}, "the_polar_phase's_r²SCAN+rVV10_polarisation_across_the_film_uC_per_cm2": 106.3, "its_PBEsol_optical_permittivity": 5.7}, "the_electrodes": {"crystal": "rock-salt NbN", "face": "N-ended NbN(111)", "r²SCAN+rVV10_bulk_a_b_c_A": [4.403, 4.403, 4.403], "principal_strains_to_fit_the_film_percent": [5.0, 4.5], "atomic_planes": 7, "atoms_in_its_first_plane": {"N": 3}}, "on_switching": {"about": "The downward state is the upward one inverted. Each polarity has its own lowest interfaces, so these include any change in their bonding or registry, which a real electrode may not follow. The effective screening length is ε₀ times the barrier's change over the displacement field's, and is negative where that bonding outweighs the imperfect screening.", "either_electrode": {"electron_barrier_with_the_polarisation_pointing_away_less_towards_it_eV": {"the_methods_agree_in_sign": "yes"}}}, "polarised_upwards": {"outcome": "It stays polar, with 100% of the bulk's polarisation across its middle.", "between_the_outermost_cation_planes_A": 17.35, "barriers_at_the_bottom_and_top_eV": {"HSE06's edges on r²SCAN+rVV10's line-up": {"for_electrons": [1.97, 1.87], "for_holes": [2.28, 2.38]}, "r²SCAN+rVV10": {"for_electrons": [1.63, 1.53], "for_holes": [1.7, 1.81]}, "PBEsol": {"for_electrons": [1.39, 1.28], "for_holes": [1.45, 1.57]}, "LDA": {"for_electrons": [1.37, 1.25], "for_holes": [1.43, 1.55]}, "RPBE": {"for_electrons": [1.49, 1.37], "for_holes": [1.5, 1.62]}, "TASK": {"for_electrons": [2.03, 1.93], "for_holes": [1.95, 2.05]}, "PBEsol_on_a_finer_k-mesh": {"for_electrons": [1.39, 1.27], "for_holes": [1.46, 1.57]}}, "r²SCAN+rVV10_in_the_middle": {"upward_polarisation_of_its_structure_at_no_field_uC_per_cm2": 106.8, "upward_displacement_field_uC_per_cm2": 106.5, "strain_across_the_film_percent": 0.1}, "r²SCAN+rVV10_cation_planes_from_the_bottom": {"height_A": [0.0, 2.46, 4.96, 7.44, 9.92, 12.4, 14.87, 17.35], "cations'_offset_above_their_layer's_anions_A": [0.44, 0.51, 0.51, 0.51, 0.51, 0.51, 0.49, 0.5], "that_offset_in_the_bulk_A": [0.5, 0.5, 0.5, 0.5, 0.5, 0.5, 0.5, 0.5], "states_at_the_Fermi_level_per_eV_and_cation": [0.0036, 0.00027, 2.8e-05, 6.3e-06, 2.3e-05, 0.00015, 0.00095, 0.0098], "cations'_mean_Bader_charge_e": [2.23, 2.23, 2.23, 2.23, 2.23, 2.23, 2.23, 2.24]}, "r²SCAN+rVV10_interfaces": {"bottom": {"outermost_cations_to_the_electrode's_first_plane_A": 2.82, "that_plane's_buckling_A": 0.28, "outermost_non-metals'_heights_beyond_those_cations_A": {"N": [0.03, 0.65, 0.65]}, "contacts_from_the_film_to_the_electrode": [{"pair": "N–Nb", "per_nm2": 7.2, "shortest_and_mean_A": [1.97, 1.97]}, {"pair": "Sc–N", "per_nm2": 3.6, "shortest_and_mean_A": [2.52, 2.52]}, {"pair": "Sc–Nb", "per_nm2": 7.2, "shortest_and_mean_A": [3.18, 3.18]}, {"pair": "Al–Nb", "per_nm2": 14.5, "shortest_and_mean_A": [3.22, 3.25]}], "Bader_charge_of_the_electrode's_nearer_half_e_per_nm2": 1.2, "outermost_non-metals'_mean_Bader_charges_e": {"N": -2.0}, "search": "Of 192 structures relaxed on PET-MAD, no other was distinct and low enough to try in DFT."}, "top": {"outermost_cations_to_the_electrode's_first_plane_A": 1.98, "that_plane's_buckling_A": 0.08, "outermost_non-metals'_heights_beyond_those_cations_A": {"N": [-0.52, -0.52, -0.48]}, "contacts_from_the_film_to_the_electrode": [{"pair": "Al–N", "per_nm2": 7.2, "shortest_and_mean_A": [1.91, 1.92]}, {"pair": "Sc–N", "per_nm2": 3.6, "shortest_and_mean_A": [2.12, 2.12]}, {"pair": "Al–Nb", "per_nm2": 3.6, "shortest_and_mean_A": [3.29, 3.29]}, {"pair": "Sc–Nb", "per_nm2": 10.9, "shortest_and_mean_A": [3.47, 3.63]}], "Bader_charge_of_the_electrode's_nearer_half_e_per_nm2": -3.92, "outermost_non-metals'_mean_Bader_charges_e": {"N": -2.21}, "search": "PET-MAD relaxed 192 structures, and DFT tried 2. In J/m² over the chosen one they had 0.01, 0.00 in r²SCAN+rVV10, roughly, and -0.00, 0.00 on PET-MAD."}}, "r²SCAN+rVV10_structure": {"formula": "N36Sc8Al16Nb9", "cell_A": [[5.636, 0.0, 0.0], [-2.818, 4.905, 0.0], [-0.707, 1.545, 29.107]], "atoms_x_y_z_A": "N 3.58 3.35 -5.28; N 0.66 4.88 -5.16; N 0.73 1.55 -5.11; Nb -1.14 4.89 -4.17; N 2.67 1.54 -2.92; N -0.17 3.33 -2.92; N 2.79 4.87 -2.64; Nb 1.74 3.21 -2.62; Nb 4.57 1.64 -2.61; N 4.55 1.79 -0.65; N 1.72 3.06 -0.65; Sc 2.80 4.87 -0.12; N -0.84 4.88 -0.03; Al -0.04 3.23 0.06; Al 2.78 1.61 0.06; N 0.11 3.03 1.90; N 2.93 1.82 1.90; N 2.62 4.88 2.05; Sc -0.89 4.88 2.31; Al 4.68 1.64 2.53; Al 1.86 3.21 2.53; N 4.61 1.75 4.40; N 1.79 3.10 4.40; N -0.80 4.88 4.55; Sc 2.77 4.88 4.90; Al 0.01 3.20 4.98; Al 2.83 1.64 4.98; N 0.09 3.10 6.87; N 2.91 1.75 6.87; N 2.68 4.88 7.06; Sc -0.87 4.88 7.38; Al 4.69 1.65 7.47; Al 1.87 3.20 7.47; N 4.61 1.75 9.35; N 1.79 3.10 9.35; N -0.80 4.88 9.55; Sc 2.75 4.88 9.87; Al 0.02 3.20 9.94; Al 2.83 1.65 9.95; N 0.09 3.10 11.82; N 2.91 1.75 11.82; N 2.68 4.88 12.05; Sc -0.85 4.88 12.35; Al -0.95 1.67 12.43; Al 1.87 3.18 12.43; N 4.60 1.78 14.31; N 1.78 3.08 14.31; N -0.77 4.88 14.52; Sc 2.75 4.88 14.75; Al 0.02 3.19 14.93; Al 2.84 1.66 14.93; N 0.09 3.09 16.83; N 2.91 1.77 16.83; N 2.65 4.88 16.86; Sc -0.92 4.88 17.26; Al 4.69 1.62 17.38; Al 1.88 3.24 17.40; N 4.70 1.63 19.29; N 1.89 3.26 19.32; N -0.96 4.89 19.38; Nb 0.04 0.19 20.18; Nb 2.72 1.75 20.41; Nb 0.07 3.30 20.46; N 3.78 0.02 21.54; N 0.88 1.53 21.54; N -1.82 3.21 21.56; Nb 1.88 3.18 22.67; Nb -0.78 4.55 22.91; Nb 4.48 1.53 22.92"}}, "notes_on_the_results": {"doubts": ["In this stack, the bottom electrode's plane 2, counted from the film, rearranged, with atoms 0.7 Å (rms) from its crystal's sites."]}, "run_times": ["r²SCAN+rVV10 relaxation of the film's bulk crystal in VASP (12 atoms): 1,844 s on 32 vCPUs (AMD EPYC).", "r²SCAN+rVV10, PBEsol, LDA, RPBE, TASK band edges of the film's bulk crystal in VASP (12 atoms): 82 s on 32 vCPUs (Intel Xeon).", "HSE06 band edges of the film's bulk crystal in VASP (12 atoms): 927 s on 32 vCPUs (AMD EPYC).", "r²SCAN+rVV10 Berry phases and PBEsol optical permittivity of the film's bulk crystal in VASP (12 atoms): 672 s on 32 vCPUs (AMD EPYC).", "r²SCAN+rVV10 relaxation of an electrode's bulk crystal in VASP (8 atoms): 891 s on 16 vCPUs (AMD EPYC).", "search for an interface's structure with the learned potential PET-MAD, 2 runs (45 atoms): 197 to 281 s each on 32 vCPUs (AMD EPYC).", "first relaxation of a capacitor with the learned potential PET-MAD, 3 runs (57 to 69 atoms): 20 to 22 s each on 8 vCPUs (AMD EPYC).", "r²SCAN+rVV10 relaxation of a capacitor in VASP, with steps from PET-MAD, 3 runs (57 to 69 atoms): 775 to 1,342 s each on 32 vCPUs (AMD EPYC, Intel Xeon).", "r²SCAN+rVV10 single point of a capacitor in VASP, with Bader charges by critic2 (69 atoms): 324 s on 32 vCPUs (AMD EPYC).", "PBEsol, LDA, RPBE single points of a capacitor in VASP (69 atoms): 429 s on 32 vCPUs (AMD EPYC).", "PBEsol single point of a capacitor in VASP (69 atoms): 467 s on 32 vCPUs (AMD EPYC).", "r²SCAN+rVV10 single point of a capacitor with spin in VASP (69 atoms): 893 s on 32 vCPUs (Intel Xeon).", "TASK single point of a capacitor in VASP (69 atoms): 356 s on 32 vCPUs (AMD EPYC).", "r²SCAN+rVV10 band edges and Berry phase of a crystal that repeats the film's middle in VASP (12 atoms): 75 s on 32 vCPUs (AMD EPYC)."]}